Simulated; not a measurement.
{"what": "The passage of one Co atom through monolayer GaSe with one Se vacancy in the upper face.", "series": ["Metals through monolayer GaSe with one Se vacancy in the upper face (the metal changes)", "Co through openings in monolayer GaSe (the opening changes)", "Co through sheets with one chalcogen vacancy in the upper face (the sheet changes)"], "method": "Plane-wave PAW DFT in our DFT code, with a smooth cutoff about 510 eV, Gaussian smearing of 0.01 eV, a dipole correction and a search for lower electronic states at each minimum and top. Structures, and every value that names no other method, are from r²SCAN+rVV10 on Γ alone, at its own lattice constant. The values of HSE06+rVV10, rev-vdW-DF2, RPBE are single points at those structures, and not their own minima or saddles. HSE06's rVV10 has our DFT code's own fitted damping. RPBE has no dispersion. Each value under energies includes the change that r²SCAN+rVV10 gave on a Γ-centred 3×3 k-mesh. The periodic cell is neutral, with one guest, and the sheet free-standing, with no substrate, metal film or field. Energies are static, with no zero-point or thermal terms, and with collinear spin and no spin–orbit coupling.", "search": "The learned potential PET-MAD-S 1.6 proposed the structures: it dropped the atom on up to ten spots of each face (or of one, where they're alike) and put it at 16 random places in the sheet, all within 2.8 Å of the defect's middle, and relaxed 3 ways through, of which 1 had its minima relaxed in DFT. The minima and tops given here were then relaxed in r²SCAN+rVV10, with every atom free and the cell fixed, the tops by a climbing elastic band. The atom was also dropped into the widest channel, and straight over the potential's best landing, in r²SCAN+rVV10 itself. The path is the lowest over all those hops, which may be joined through copies by symmetry. Hops that looked far lower than the highest weren't climbed. No path was tried on which the atom stays behind in place of one of the sheet's, so a lower route may exist.", "lab_check": "The barriers are unchecked, as we found no measured one for a metal's passage through a known opening. Against related measurements, mostly on supported sheets or bulk crystals, r²SCAN+rVV10 missed two of our marks. Taking a top under the free atom's energy plus 0.3 eV as passable, it gave 4 of 5 reported outcomes (3 of them inferred with DFT's help), but not the only one that was blocked, Au at bilayer silica. For K on graphene it gave a binding 46% (0.46 eV) stronger, and a height just over 7% lower, than those on graphite, against marks of 25% and 7%. It met our marks on 6 bond lengths in graphene's holes (1.2% off on average; 4 are EXAFS fits of N-doped carbon powders) and on adatoms' sites and magnetism (5 of 6 right, but not Co's site).", "known_errors": "The search can miss a lower path or minimum. A second one, with other random starts and twice the effort, moved 5 of 58 random cases' barriers by over 0.1 eV: one down by 0.4 eV (53%), and four up by 8 to 14%. Another learned potential led DFT to a barrier over 0.1 eV lower in 2 of 27 (by 4 to 5%), and to such a deeper minimum in 1 of 28 (by 7% of its binding). Cells about twice as large moved 10 barriers by 0.05 eV on average (1.5% of their mean, but 45% of the smallest), and their binding energies by up to 7%, though the cases that depend most on the k-mesh weren't among them. In 4 cases VASP, on the same structures, differed by up to 0.02 eV in the barrier (at most 8%) and up to 0.13 eV in the binding energy (29% of that one).", "definitions": "A minimum counts if the guest has pulled none of the sheet's atoms from its place and lies within 3.6 Å of the defect's axis, or else only where no other was found. A landing is the lowest such one that an atom dropped from that side relaxed into, which can lie within the sheet, or at which the proposed paths stopped at over 2.9 Å from the middle on that side, if the way from there has the same top. A barrier is the path's top over that landing, so it leaves out the energy to get away again afterwards. The binding energy is the free atom's and the empty sheet's, less that of the deepest minimum that counts, which needn't lie on the path. A height is over the sheet's middle plane, as that lies about the atom. The solid metal is hcp Co. An atom is out of its place if it has lost over half of its bonds or, except at a landing, if the guest has taken its site. Such exchanges weren't searched for, and can lie much deeper.", "empty_sheet": {"cell": "Ga32Se31", "unstrained_lattice_constant_A": 3.751, "faces_are_alike": false, "widest_straight_channel_radius_to_the_nuclei_A": 2.03, "cell_moment_muB": {"r²SCAN+rVV10": 0.0, "HSE06+rVV10": 0.0, "rev-vdW-DF2": 0.0, "RPBE": 0.0}, "highest_filled_and_lowest_empty_level_from_the_upper_vacuum_eV": {"r²SCAN+rVV10": [-5.81, -3.96], "HSE06+rVV10": [-6.02, -3.8]}, "about": "This is the lowest form that was found from starts near the plain cut. One whose atoms have hopped to other sites could be lower.", "largest_move_as_the_opening_relaxed_A": 0.32}, "free_atom_moment_muB": {"r²SCAN+rVV10": 3.0, "HSE06+rVV10": 3.0, "rev-vdW-DF2": 3.0, "RPBE": 3.0}, "outcome": "A trap lies on the path, out of which the atom has to climb about 2.7 eV in r²SCAN+rVV10, more than the barrier from above. On the way from below the atom meets a trap, out of which it has to climb about 1.9 eV in r²SCAN+rVV10, more than the barrier from that side.", "energies": {"barrier_from_above_eV": {"r²SCAN+rVV10": 1.26, "HSE06+rVV10": 1.22, "rev-vdW-DF2": 0.98, "RPBE": 1.03}, "barrier_from_below_eV": {"r²SCAN+rVV10": 0.03, "HSE06+rVV10": 0.0, "rev-vdW-DF2": 0.13, "RPBE": 0.18}, "binding_energy_eV": {"r²SCAN+rVV10": 5.0, "HSE06+rVV10": 3.9, "rev-vdW-DF2": 5.21, "RPBE": 4.38}, "top_over_the_free_atom_eV": {"r²SCAN+rVV10": -2.24, "HSE06+rVV10": -1.36, "rev-vdW-DF2": -2.59, "RPBE": -1.79}, "top_over_the_deepest_minimum_eV": {"r²SCAN+rVV10": 2.76, "HSE06+rVV10": 2.55, "rev-vdW-DF2": 2.62, "RPBE": 2.59}, "deepest_minimum_over_the_solid_metal_eV": {"r²SCAN+rVV10": -0.1}, "top_over_the_solid_metal_eV": {"r²SCAN+rVV10": 2.65}}, "agreement": {"barrier_from_above": "The 4 functionals span 0.28 eV (22% of r²SCAN+rVV10's value), and agree on the sign.", "binding_energy": "The 4 functionals span 1.31 eV (26% of r²SCAN+rVV10's value), and agree on the sign.", "top_over_the_free_atom": "The 4 functionals span 1.23 eV (55% of r²SCAN+rVV10's value), and agree on the sign."}, "landing_from_above": {"height_A": 2.29, "nearest_neighbours_A": {"Ga": [2.36, 2.36, 2.36]}, "guest_hirshfeld_moment_muB": 1.48, "guest_bader_charge_e": -0.08, "largest_move_of_a_sheet_atom_A": 0.25, "cell_moment_muB": {"r²SCAN+rVV10": 1.0, "HSE06+rVV10": 1.0, "rev-vdW-DF2": 1.0, "RPBE": 1.0}, "highest_filled_and_lowest_empty_level_from_the_upper_vacuum_eV": {"r²SCAN+rVV10": [-5.58, -3.92], "HSE06+rVV10": [-6.01, -3.79]}}, "landing_from_below": {"height_A": -2.29, "nearest_neighbours_A": {"Se": [2.26, 2.37, 2.46], "Ga": [2.28, 2.37]}, "guest_hirshfeld_moment_muB": 1.19, "guest_bader_charge_e": 0.23, "largest_move_of_a_sheet_atom_A": 0.43, "cell_moment_muB": {"r²SCAN+rVV10": 1.0, "HSE06+rVV10": 1.0, "rev-vdW-DF2": 1.0, "RPBE": 1.0}, "highest_filled_and_lowest_empty_level_from_the_upper_vacuum_eV": {"r²SCAN+rVV10": [-5.29, -4.19], "HSE06+rVV10": [-5.53, -4.05]}}, "deepest_minimum": {"height_A": 0.13, "nearest_neighbours_A": {"Ga": [2.29, 2.29, 2.29, 2.44, 2.44, 2.44]}, "guest_hirshfeld_moment_muB": 0.85, "guest_bader_charge_e": -0.3, "largest_move_of_a_sheet_atom_A": 0.13, "cell_moment_muB": {"r²SCAN+rVV10": 1.0, "HSE06+rVV10": 1.0, "rev-vdW-DF2": 1.0, "RPBE": 1.0}, "highest_filled_and_lowest_empty_level_from_the_upper_vacuum_eV": {"r²SCAN+rVV10": [-5.38, -4.01], "HSE06+rVV10": [-5.69, -3.51]}}, "top_of_the_path": {"height_A": -1.51, "nearest_neighbours_A": {"Ga": [2.33, 2.33, 2.34], "Se": [2.44, 2.44, 2.48]}, "guest_hirshfeld_moment_muB": 1.24, "guest_bader_charge_e": 0.24, "largest_move_of_a_sheet_atom_A": 0.19, "cell_moment_muB": {"r²SCAN+rVV10": 1.0, "HSE06+rVV10": 1.0, "rev-vdW-DF2": 1.0, "RPBE": 1.0}, "highest_filled_and_lowest_empty_level_from_the_upper_vacuum_eV": {"r²SCAN+rVV10": [-5.34, -4.21], "HSE06+rVV10": [-5.4, -4.09]}, "energy_of_bending_the_sheet_alone_eV": 0.7}, "path": {"about": "From above to below, in r²SCAN+rVV10, without the finer mesh. Energies count from the landing from above, and the images' include the smearing's entropy.", "steps": [{"minimum_eV": 0.0, "height_A": 2.29, "nearest_neighbours_A": {"Ga": [2.36, 2.36, 2.36]}}, {"hop": "climbed", "top_eV": 0.5, "images_height_A": [2.29, 1.21, 0.48, 0.13, 0.13], "images_eV": [0.0, 0.5, -0.33, -1.24, -1.39], "images_cell_moment_muB": [1.0, 1.0, 1.0, 1.0, 1.0]}, {"minimum_eV": -1.39, "height_A": 0.13, "nearest_neighbours_A": {"Ga": [2.29, 2.29, 2.29, 2.44, 2.44, 2.44]}}, {"hop": "climbed", "top_eV": 1.31, "images_height_A": [0.13, -0.04, -0.16, 0.13, -0.39, -0.88, -1.51, -2.25], "images_eV": [-1.39, -0.6, 0.83, 0.51, 1.1, 1.09, 1.31, 1.24], "images_cell_moment_muB": [1.0, 1.0, 1.0, 1.0, 1.0, 1.0, 1.0, 1.0], "its_dips_relaxed": [{"minimum_eV": 0.24, "height_A": 0.16, "nearest_neighbours_A": {"Ga": [2.38, 2.42, 2.61, 2.65], "Se": [2.41, 2.55]}}]}, {"minimum_eV": 1.23, "height_A": -2.29, "nearest_neighbours_A": {"Se": [2.26, 2.37, 2.46], "Ga": [2.28, 2.37]}}], "crosses_this_far_from_the_axis_A": 0.5}, "structures": {"about": "Cartesian positions in Å, from r²SCAN+rVV10, of the guest and of 24 of the sheet's atoms about its way.", "cell": [[15.003, 0.0, 0.0], [-7.501, 12.993, 0.0], [0.0, 0.0, 19.0]], "empty": ["Ga -1.61 0.93 1.16", "Ga -1.81 1.04 -1.29", "Se 0.00 0.00 -2.59", "Se -1.82 3.13 2.33", "Se -1.87 3.25 -2.37", "Ga 1.85 -5.37 1.24", "Ga 1.87 -5.40 -1.19", "Ga 0.00 -1.85 1.16", "Ga 0.00 -2.09 -1.29", "Se 1.80 -3.14 2.33", "Se 1.88 -3.25 -2.37", "Ga 1.61 0.93 1.16", "Ga 1.81 1.04 -1.29", "Se 3.62 0.01 2.33", "Se 3.75 -0.01 -2.37", "Se 1.82 3.13 2.33", "Se 1.87 3.25 -2.37", "Ga 3.75 -2.16 1.22", "Ga 3.76 -2.17 -1.21", "Ga 5.58 1.08 1.24", "Se -3.62 0.01 2.33", "Se -3.75 -0.01 -2.37", "Se -1.80 -3.14 2.33", "Se -1.88 -3.25 -2.37"], "landing_from_above": ["Co 0.00 0.00 2.26", "Ga -1.82 1.05 1.19", "Ga -1.87 1.08 -1.25", "Se 0.00 0.00 -2.43", "Se -1.86 3.22 2.38", "Se -1.88 3.26 -2.39", "Ga 1.87 -5.40 1.22", "Ga 1.87 -5.41 -1.21", "Ga 0.00 -2.11 1.19", "Ga 0.00 -2.16 -1.25", "Se 1.86 -3.22 2.38", "Se 1.89 -3.25 -2.39", "Ga 1.82 1.05 1.19", "Ga 1.87 1.08 -1.25", "Se 3.72 0.00 2.38", "Se 3.76 -0.01 -2.39", "Se 1.86 3.22 2.38", "Se 1.88 3.26 -2.39", "Ga 3.75 -2.16 1.21", "Ga 3.75 -2.16 -1.22", "Ga 5.61 1.08 1.22", "Se -3.72 0.00 2.38", "Se -3.76 -0.01 -2.39", "Se -1.86 -3.22 2.38", "Se -1.89 -3.25 -2.39"], "landing_from_below": ["Co 1.61 -1.05 -2.40", "Ga -1.51 0.88 1.18", "Ga -1.81 1.04 -1.27", "Se -0.18 0.21 -2.92", "Se -1.81 3.12 2.32", "Se -1.90 3.27 -2.33", "Ga 1.83 -5.34 1.22", "Ga 1.86 -5.35 -1.21", "Ga -0.12 -1.87 1.27", "Ga -0.07 -2.02 -1.19", "Se 1.78 -3.11 2.32", "Se 2.10 -3.36 -2.65", "Ga 1.60 1.01 1.15", "Ga 1.76 1.05 -1.32", "Se 3.59 0.00 2.28", "Se 3.86 -0.07 -2.49", "Se 1.82 3.16 2.37", "Se 1.89 3.25 -2.38", "Ga 3.72 -2.17 1.14", "Ga 3.82 -2.25 -1.29", "Ga 5.57 1.08 1.25", "Se -3.60 0.01 2.33", "Se -3.78 -0.01 -2.32", "Se -1.87 -3.19 2.45", "Se -1.85 -3.24 -2.34"], "deepest_minimum": ["Co 0.00 0.00 -0.05", "Ga -1.65 0.95 1.23", "Ga -1.80 1.04 -1.34", "Se 0.00 0.00 -2.72", "Se -1.84 3.16 2.35", "Se -1.88 3.26 -2.38", "Ga 1.85 -5.39 1.24", "Ga 1.87 -5.41 -1.19", "Ga 0.00 -1.90 1.23", "Ga 0.00 -2.07 -1.34", "Se 1.81 -3.17 2.35", "Se 1.88 -3.26 -2.38", "Ga 1.65 0.95 1.23", "Ga 1.80 1.04 -1.34", "Se 3.65 0.02 2.35", "Se 3.76 0.00 -2.38", "Se 1.84 3.16 2.35", "Se 1.88 3.26 -2.37", "Ga 3.73 -2.15 1.22", "Ga 3.74 -2.16 -1.21", "Ga 5.59 1.09 1.24", "Se -3.65 0.02 2.35", "Se -3.76 0.00 -2.38", "Se -1.81 -3.17 2.35", "Se -1.88 -3.26 -2.38"], "top_of_the_path": ["Co 1.89 -1.09 -1.60", "Ga -1.44 0.83 1.17", "Ga -1.79 1.04 -1.24", "Se -0.05 0.03 -2.67", "Se -1.78 3.09 2.32", "Se -1.86 3.24 -2.33", "Ga 1.84 -5.37 1.23", "Ga 1.88 -5.38 -1.19", "Ga -0.17 -1.86 1.20", "Ga -0.15 -2.17 -1.29", "Se 1.75 -3.10 2.27", "Se 1.92 -3.35 -2.53", "Ga 1.53 1.08 1.19", "Ga 1.80 1.22 -1.29", "Se 3.56 0.04 2.27", "Se 3.86 0.01 -2.53", "Se 1.85 3.23 2.43", "Se 1.88 3.32 -2.41", "Ga 3.69 -2.13 1.15", "Ga 3.90 -2.25 -1.30", "Ga 5.57 1.09 1.23", "Se -3.57 0.00 2.32", "Se -3.74 -0.01 -2.33", "Se -1.88 -3.22 2.43", "Se -1.94 -3.29 -2.41"]}, "run_times": ["relaxation with r²SCAN+rVV10 in our DFT code (4 atoms): 10 s on 8 vCPUs (AMD EPYC).", "starting structures, relaxed by the learned potential PET-MAD-S 1.6 (63 atoms): 33 s on 4 vCPUs (AMD EPYC).", "r²SCAN+rVV10 relaxations in our DFT code, with searches for lower electronic states, 25 runs (63 to 64 atoms): 45 to 1,366 s each on 16 vCPUs (AMD EPYC, Intel Xeon).", "a search for resting places and paths, by the learned potential PET-MAD-S 1.6 (64 atoms): 784 s on 8 vCPUs (AMD EPYC).", "r²SCAN+rVV10 climbing elastic band in our DFT code, with a search for lower electronic states at its top, 2 runs (64 atoms): 1,205 to 3,630 s each on 16 vCPUs (AMD EPYC, Intel Xeon).", "single points in our DFT code, with searches for lower electronic states, by r²SCAN+rVV10, rev-vdW-DF2, RPBE, 6 runs (1 to 64 atoms): 174 to 758 s each on 16 vCPUs (AMD EPYC).", "HSE06+rVV10 single point in our DFT code, started from r²SCAN+rVV10's, with searches for lower electronic states (64 atoms): 55 s on one H100.", "HSE06+rVV10 single point in our DFT code, started from r²SCAN+rVV10's, with searches for lower electronic states, 4 runs (1 to 64 atoms): 29 to 53 s each on one H200.", "single points in our DFT code, with searches for lower electronic states, by r²SCAN+rVV10 (63 atoms): 47 s on 16 vCPUs (AMD EPYC).", "HSE06+rVV10 single point in our DFT code, started from r²SCAN+rVV10's, with searches for lower electronic states (63 atoms): 456 s on 16 vCPUs (AMD EPYC).", "r²SCAN+rVV10 relaxation of the solid metal in our DFT code (2 atoms): 12 s on 8 vCPUs (AMD EPYC)."]}